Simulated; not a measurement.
{"formula": "Mg2FeF6", "space_group": "P4_2/mnm", "property": "electric field gradients and quadrupole couplings", "method": {"name": "r²SCAN+U (U = 2.5 eV on Fe)", "program": "dft", "known_error": "In our tests on 74 crystals, none a known magnet or with a U, 83 quadrupole couplings lay typically 10% from the measured ones, but small ones can be far off, and in four salts with nearly degenerate d orbitals Fe's Mössbauer splittings were mostly 1.6 to 3 times too large."}, "notes": ["The gradients are for atoms at rest. Vzz is the tensor's principal value of largest size. A coupling is the size of eQVzz/h, for the isotope's tabulated quadrupole moment Q (Stone, IAEA, INDC(NDS)-0833, 2021). A site's number counts its element's sites in the structure's order.", "The gradients are those of the magnetic state, whose order, uneven filling of the orbitals or slight distortion can give a site a gradient or an asymmetry that the structure's symmetry forbids. Where it makes a site's atoms differ, the largest is given. An NQR line leaves out the hyperfine field of that order, which would split it.", "The remaining notes are on the crystal's structure and ground state.", "In our tests on five chlorides and bromides, the gap in r²SCAN with a U was up to 1.5 eV too narrow. We have tested no fluoride, whose gap may be several eV too narrow.", "r²SCAN+U can choose the wrong magnetic order, or give one to a crystal that really has none."], "caution": "The crystal's structure or ground state is in some doubt; see the notes after the results.", "structure": {"cell": {"a": 4.662, "c": 9.37}, "sites": [["Mg", "4e", 0, 0, 0.3323], ["Fe", "2a", 0, 0, 0], ["F", "4f", 0.3075, 0.3075, 0], ["F", "8j", 0.2988, 0.2988, 0.326]], "relaxed_in": "r²SCAN+U (U = 2.5 eV on Fe)", "starting_structure": "a calculated one from the Alexandria database"}, "values": {"sites": {"Mg": {"Vzz_1e21_V_per_m2": 0.81, "asymmetry": 0.47, "Vzz_axis": "at right angles to c", "isotope": "25Mg", "quadrupole_coupling_size_MHz": 3.88, "highest_NQR_line_MHz": 1.12}, "Fe": {"Vzz_1e21_V_per_m2": 18.7, "asymmetry": 0.21}, "F1": {"Vzz_1e21_V_per_m2": -5.36, "asymmetry": 0.67}, "F2": {"Vzz_1e21_V_per_m2": -5.06, "asymmetry": 0.41}}}, "ground_state": {"method": "r²SCAN+U", "program": "dft", "energy_above_hull_meV_per_atom": 6, "magnetic_order": "ferromagnetic", "kind_of_order_is_decided_in_this_method": false}, "notes_on_the_results": {"notes": ["The remaining notes are on the crystal's structure and ground state.", "The magnetic order is undecided, since the lowest states are too close to rank with confidence.", "The electrons with a U may settle in several states, and this is the lowest that a search found in this cell."]}, "run_times": {"this_property": ["r²SCAN+U single point with electric field gradients (18 atoms, 192 k-points, spin-polarised): 44 s on 4 vCPUs (AMD EPYC)."]}}